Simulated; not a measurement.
{"formula": "PdAgAl2", "space_group": "P4/mmm", "property": "optical response and colour of a metal", "method": {"name": "r²SCAN", "program": "dft", "known_error": "In our tests on 21 metals, its reflectance near 633 nm missed the measured one by 4 percentage points in the median, but by 19 to 28 in copper, TiN and AuAl₂, and in an earlier test by 38 in VN."}, "notes": ["The spectrum is that of independent particles, without local fields or spin–orbit coupling. The free electrons' damping isn't calculated, but taken as 0.1 eV. The transitions between bands are smeared by 0.1 eV, and their lifetimes, which would smooth peaks and dips, are left out.", "A reflectance is a flat surface's at normal incidence, and the colour is that of its mirror reflection in daylight. They and ε are means over polarisations. The film is free-standing and has that mean ε, and the sunlight is AM1.5G. The sphere is far smaller than the wavelength, and a value for a range is a mean over photon energy.", "r²SCAN puts the filled d bands of Ag too high, so any transitions from them begin too low, in a true metal by some tenths of an eV.", "The lowest plasmon is taken as the first energy at which ε₁ rises through zero with an ε₂ under 2, or under 5 if that zero is sharp. The strongest peak of energy loss can lie far higher. Over 8 eV ε₁ often grazes zero, so the plasmon can be many eV wide, and another zero could have counted. Its energy hasn't been tested against measurement."], "structure": {"cell": {"a": 4.374, "c": 3.138}, "sites": [["Pd", "1a", 0, 0, 0], ["Ag", "1c", 0.5, 0.5, 0], ["Al", "2e", 0, 0.5, 0.5]], "relaxed_in": "r²SCAN", "starting_structure": "a calculated one from the Alexandria database"}, "values": {"unscreened_plasma_energy_of_free_electrons_eV": 7.46, "polarisation_of_plasmon_and_onset": "none, as they are those of the mean ε", "lowest_plasmon_eV": 16.28, "interband_onset_eV": null, "reflectance_percent": {"450 nm": 56, "550 nm": 56, "633 nm": 54, "650 nm": 53}, "permittivity_at_633_nm": {"ε1": -0.57, "ε2": 20}, "interband_ε2": {"0.5 eV": 22, "0.75 eV": 10, "1 eV": 3.0, "1.25 eV": 2.0, "1.5 eV": 6.1, "2 eV": 19, "3 eV": 13, "5 eV": 6.1}, "plasmonic_quality_−ε1/ε2_at_633_nm": 0.03, "colour_CIELAB": {"L*": 79, "a*": -1, "b*": -1, "C*": 1}, "sunlight_absorbed_by_an_opaque_piece_percent": 34, "daylight_through_a_10_nm_film_percent": 23, "width_of_hyperbolic_range_eV": 0.0, "absorption_of_a_small_sphere_in_water_um2_per_um3": {"400 to 700 nm": 16, "700 to 1350 nm": 7.8}, "mean_interband_ε2_from_800_to_2500_nm": 7.2}, "ground_state": {"method": "r²SCAN", "program": "dft", "energy_above_hull_meV_per_atom": 84, "magnetic_order": "none"}, "notes_on_the_results": {"notes": ["The free electrons' plasma energy is 7.46 eV (7.5 across c and 7.4 along c). The mean ε₁ first rises through zero at 1.58 eV, but with an ε₂ of 10 that is too damped to count as a plasmon. The lowest zero that is sharp, or has little loss, is the plasmon at 16.28 eV.", "Up to 8 eV, the mean ε₂ of the transitions between bands has a local peak of 19 at 2.0 eV. It is already over 1 at 0.3 eV, the lowest energy that is looked at, so no onset is given. A clear window, in which it stays under 1 just above the plasmon, is looked for only where the plasmon lies under 5 eV.", "Between 0.5 and 5 eV, a small sphere of it in water absorbs with its most prominent peak at 1.48 eV, where its cross-section for each volume is 22 μm² per μm³ and ε is −4.5 + 6.6i for the polarisation that absorbs most. By 5 eV that cross-section has risen further, to 73. The sphere's plasmon needs ε₁ near −3.5 and a small ε₂."]}, "run_times": {"this_property": ["r²SCAN single point with independent-particle optics (4 atoms, 980 k-points, 490-point k-mesh for the optics, 47 bands, k·p interpolation between the k-points): 26 s on 4 vCPUs (Intel Xeon)."]}}